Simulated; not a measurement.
{"formula": "Ag2IrF8", "space_group": "C2/m", "property": "a calculation that gave no result", "of": {"calculation": "magnetocrystalline anisotropy", "settings": {"functional": "r2SCAN", "self-consistent": false}}, "method": {"name": "magnetocrystalline anisotropy, for the crystal as relaxed in r²SCAN+rVV10", "program": "dft"}, "notes": ["The remaining notes are on the crystal's structure and ground state.", "Without a U, r²SCAN+rVV10 can turn an insulating oxide or halide with moments into a metal.", "The magnetic orders were compared without spin–orbit coupling, which is strong on Ir, and can change which is lowest.", "r²SCAN+rVV10 can give a metal moments that are too large, or that the real one lacks, and can choose the wrong order."], "caution": "The crystal's structure or ground state is in some doubt; see the notes after the results.", "structure": {"cell": {"a": 9.27, "b": 7.58, "c": 4.416, "beta": 83.03}, "sites": [["Ag", "4i", 0.3634, 0, 0.2759], ["Ir", "2a", 0, 0, 0], ["F", "4i", 0.1242, 0, 0.3154], ["F", "4i", 0.3978, 0, 0.7649], ["F", "8j", 0.1213, 0.1795, 0.8133]], "relaxed_in": "r²SCAN+rVV10", "starting_structure": "a calculated one from the Alexandria database"}, "ground_state": {"method": "r²SCAN+rVV10", "program": "dft", "energy_above_hull_meV_per_atom": 42, "magnetic_order": "ferromagnetic", "kind_of_order_is_decided_in_this_method": false}, "notes_on_the_results": {"notes": ["The anisotropy is not settled, since the spins' response to spin–orbit coupling could not be solved.", "The remaining notes are on the crystal's structure and ground state.", "The magnetic order is undecided, since the lowest states are too close to rank with confidence.", "Spin–orbit coupling takes the ground state's density of states at the Fermi level from 0.44 to 0.54 per eV per atom."]}, "run_times": {"this_calculation": ["r²SCAN single point with force-theorem magnetic anisotropy, stopped by an error (11 atoms, 320 k-points, spin-polarised): 54 s on 16 vCPUs (AMD EPYC)."]}}